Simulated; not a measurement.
{"formula": "Co2Si(P2O7)2", "space_group": "C2/c", "property": "magnetic ordering temperature, exchange couplings and magnons", "method": {"name": "r²SCAN+U (U = 2.3 eV on Co) fit to collinear orders' energies, with a classical Monte Carlo", "program": "The DFT code and UppASD 6.0.2", "known_error": "On oxides and fluorides with a U it was mostly too low, and came within a quarter of the measured ordering temperature for 7 of 9 in our first test but only 1 of 11 in a second, where it gave 0.1 to 2 times the measured one, and it was far too high for a ferromagnetic iodide."}, "notes": ["These values belong to the calculated collinear order, which may well not be the real one, and another order would have others.", "The couplings are from the energies of collinear orders, with the relaxed crystal held. 13 runs were made, in cells of up to 84 atoms. The k-meshes have 12 to 25 points.", "The Curie–Weiss temperature is much rougher than an ordering temperature, and can have the wrong sign where couplings compete.", "A coupling's neighbours are the number of such pairs that an atom of its first site has, on average.", "With the same couplings, quantum spins S would have mean-field and Curie–Weiss temperatures (S + 1)/S times as large as these classical ones.", "With a U the couplings and magnons may still be too strong. Classical spins order too low, which can hide that in the temperature.", "The remaining notes are on the crystal's structure and ground state.", "In our tests on oxides, the gap in r²SCAN with a U missed measured ones by 0.5 eV on average, and was about as often too wide as too narrow.", "r²SCAN+U can choose the wrong magnetic order, or give one to a crystal that really has none."], "caution": "Some of these results are doubtful; see the notes after them.", "structure": {"cell": {"a": 16.95, "b": 4.956, "c": 12.269, "beta": 103.25}, "sites": [["Co", "8f", 0.2466, 0.1489, 0.1305], ["Si", "4e", 0, 0.8418, 0.25], ["P", "8f", 0.1249, 0.3658, 0.6339], ["P", "8f", 0.1359, 0.1682, 0.414], ["O", "8f", 0.0445, 0.3488, 0.6762], ["O", "8f", 0.0644, 0.0321, 0.33], ["O", "8f", 0.094, 0.2194, 0.516], ["O", "8f", 0.1426, 0.3449, 0.1179], ["O", "8f", 0.1538, 0.4311, 0.3663], ["O", "8f", 0.1924, 0.1962, 0.7039], ["O", "8f", 0.2048, 0.0269, 0.953]], "relaxed_in": "r²SCAN+U (U = 2.3 eV on Co)", "starting_structure": "a measured one from the Crystallography Open Database"}, "values": {"neel_temperature_K": 2.2, "mean_field_temperature_K": 6.6, "curie_weiss_temperature_K": -4.1, "model_keeps_the_order": true, "magnon_bandwidth_meV": 1.3, "fastest_magnon_speed_km_per_s": 0.37, "mean_spins_with_what_they_induce_μB": {"Co": 3.0}, "chief_couplings": [{"pair": "Co–Co", "distance_Å": 3.38, "neighbours": 1, "spins": "parallel", "J_meV": 0.29}, {"pair": "Co–Co", "distance_Å": 3.82, "neighbours": 2, "spins": "opposed", "J_meV": -0.69}, {"pair": "Co–Co", "distance_Å": 4.96, "neighbours": 2, "spins": "parallel", "J_meV": 0.01}, {"pair": "Co–Co", "distance_Å": 5.11, "neighbours": 1, "spins": "parallel", "J_meV": 0.0}, {"pair": "Co–Co", "distance_Å": 6.31, "neighbours": 2, "spins": "opposed", "J_meV": -0.01}, {"pair": "Co–Co", "distance_Å": 7.05, "neighbours": 2, "spins": "opposed", "J_meV": 0.01}]}, "ground_state": {"method": "r²SCAN+U", "program": "dft", "energy_above_hull_meV_per_atom": 0, "magnetic_order": "antiferromagnetic"}, "notes_on_the_results": {"notes": ["They are fitted to E = −Σ J e·e over pairs of unit vectors, so a positive J favours parallel spins. There are 7 couplings, out to 8.4 Å, which take in those of longer bonds. Of the couplings, 1 is too small to tell from none, and taken as none. The fit has no separate term for one bond within that reach. The fit misses the energies by 0.00 meV per spin, where those energies span 1.7 meV per spin.", "All of one atom's couplings add up to: Co +1.71 meV. In such a sum each counts as positive where it favours this order. In the model, parallel spins lie 1.4 meV per spin above this order, with the structure held.", "In the model this order is stable against every small turn, so no spiral, canting or other order lies lower.", "In one direction its order has next to no stiffness, since its layers or chains are hardly coupled or since couplings cancel, and a lone layer or chain of such spins never quite orders. So the Monte Carlo's figure is only an estimate: the temperature at which the order spreads across the finite sample that was simulated, or across one of its layers. Whether and where the real crystal orders would depend on its anisotropy and on quantum fluctuations, which are left out.", "The magnons are from linear spin-wave theory without anisotropy. The long waves' speed in the slowest direction couldn't be settled."]}, "run_times": {"this_property": ["r²SCAN+U single point, 13 runs (spin-polarised): from 18 s (42 atoms, 25 k-points) to 42 s (84 atoms, 12 k-points) on 16 vCPUs (AMD EPYC), summing to 6.5 min.", "UppASD, classical Heisenberg Monte Carlo temperature scan with the model's ground state and spin waves (4 spins and 20 couplings per cell, supercells of some thousands of spins): 38 s on 16 vCPUs (AMD EPYC).", "Together these used 1.9 vCPU-hours."]}}